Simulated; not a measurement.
{"formula": "MgIn3Ga3", "space_group": "R-3", "property": "optical response and colour of a metal", "method": {"name": "r²SCAN", "program": "dft", "known_error": "In our tests on 21 metals, its reflectance near 633 nm missed the measured one by 4 percentage points in the median, but by 19 to 28 in copper, TiN and AuAl₂, and in an earlier test by 38 in VN."}, "notes": ["The spectrum is that of independent particles, without local fields or spin–orbit coupling. The free electrons' damping isn't calculated, but taken as 0.1 eV. The transitions between bands are smeared by 0.1 eV, and their lifetimes, which would smooth peaks and dips, are left out.", "A reflectance is a flat surface's at normal incidence, and the colour is that of its mirror reflection in daylight. They and ε are means over polarisations. The film is free-standing and has that mean ε, and the sunlight is AM1.5G. The sphere is far smaller than the wavelength, and a value for a range is a mean over photon energy.", "The lowest plasmon is taken as the first energy at which ε₁ rises through zero with an ε₂ under 2, or under 5 if that zero is sharp. The strongest peak of energy loss can lie far higher. Over 8 eV ε₁ often grazes zero, so the plasmon can be many eV wide, and another zero could have counted. Its energy hasn't been tested against measurement."], "values": {"unscreened_plasma_energy_of_free_electrons_eV": 7.47, "least_unscreened_plasma_energy_over_polarisations_eV": 6.7, "polarisation_of_plasmon_and_onset": "across c", "lowest_plasmon_eV": 12.16, "interband_onset_eV": null, "reflectance_percent": {"450 nm": 90, "550 nm": 90, "633 nm": 90, "650 nm": 89}, "permittivity_at_633_nm": {"ε1": -46, "ε2": 20}, "interband_ε2": {"0.5 eV": 266, "0.75 eV": 157, "1 eV": 82, "1.25 eV": 53, "1.5 eV": 37, "2 eV": 18, "3 eV": 5.3, "5 eV": 1.1}, "plasmonic_quality_−ε1/ε2_at_633_nm": 2.4, "colour_CIELAB": {"L*": 96, "a*": 0, "b*": 0, "C*": 0}, "sunlight_absorbed_by_an_opaque_piece_percent": 10, "daylight_through_a_10_nm_film_percent": 11, "width_of_hyperbolic_range_eV": 0.0, "absorption_of_a_small_sphere_in_water_um2_per_um3": {"400 to 700 nm": 3.3, "700 to 1350 nm": 0.87}, "mean_interband_ε2_from_800_to_2500_nm": 106}, "structure": {"cell": {"a": 8.297, "c": 15.273}, "sites": [["Mg", "6c", 0, 0, 0.2435], ["In", "18f", 0.0362, 0.2412, 0.4139], ["Ga", "18f", 0.0541, 0.2255, 0.9162]], "relaxed_in": "r²SCAN", "starting_structure": "a calculated one from the Alexandria database"}, "ground_state": {"method": "r²SCAN", "program": "dft", "energy_above_hull_meV_per_atom": 107, "magnetic_order": "none"}, "notes_on_the_results": {"notes": ["The free electrons' plasma energy is 7.47 eV (7.8 across c and 6.7 along c). The plasmon is given for light polarised across c, where the crystal conducts best. With the transitions between bands, the lowest plasmon lies at 12.16 eV, where that polarisation's ε₁ rises through zero and ε₂, with the free electrons' part, is 0.06.", "For light polarised across c, the ε₂ of the transitions between bands is already over 1 at 0.3 eV, the lowest energy that is looked at, so no onset is given. A clear window, in which it stays under 1 just above the plasmon, is looked for only where the plasmon lies under 5 eV.", "The absorption of a small sphere of it in water has no strong, clear peak between 0.5 and 5 eV, but rises to 48 μm² per μm³ by 5 eV. The sphere's plasmon needs ε₁ near −3.5 and a small ε₂."]}, "run_times": {"this_property": ["r²SCAN single point with independent-particle optics (14 atoms, 243 k-points, 176 bands, k·p interpolation between the k-points): 41 s on 16 vCPUs (AMD EPYC)."]}}